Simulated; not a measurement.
{"material": "amorphous Sb₂₅Ge₁₉In₁₁Se₄₅", "family": "selector and phase-change alloys", "design": {"base": "Se", "second": "Sb", "second_percent": 25, "third": "Ge", "third_percent": 19, "fourth": "In", "fourth_percent": 11}, "nominal_atomic_percent": {"Ge": 19.0, "In": 11.0, "Sb": 25.0, "Se": 45.0}, "method": "A learned potential (a NEP) cooled 6 melts of about 100 atoms (starting temperature 1200 K) at 0.7 K/ps, under 0.3 GPa, and another, PET-MAD, annealed them. r²SCAN+rVV10 then relaxed each glass's atoms and volume at 0 K. The melts were cooled under a load, which was chosen to bring six trial glasses near their measured densities. So fast a quench leaves more disorder than a real glass has, and the composition may really crystallise or unmix. The cells were relaxed in r²SCAN+rVV10 at one k-point, without spin, first by VASP and then more tightly by our DFT code, which moved a cell's atoms by up to 0.20 Å. The density, the neighbours, the spectrum and HSE06's levels are our DFT code's, of the cells as it left them. The moduli, the formation energy and any dielectric constant are VASP's, of the cells as VASP had left them. A cell counts as relaxed if no force is over 0.15 eV/Å. A learned potential proposes how the ions follow a strain or a field, and directions in which it slides are pinned. That can leave one cell's modulus a fifth too high. The moduli are Voigt's averages, an upper bound. Neighbours are counted within 0.4 Å of the sum of their covalent radii but not across four-membered rings, and their means are over the atoms. The mean bond length averages each kind of bond's median. The formation energy is from the elements' crystals and molecules, whose runs had their own cutoff and k-meshes, with no correction. The electrons' responses are plain r²SCAN's. The spectrum is our DFT code's, of independent electrons on a 2×2×2 mesh, with the empty bands raised by HSE06's shift. Tauc's line is fitted where α is 100,000 to 400,000 per cm. The index is at 1550 nm, from that spectrum alone. The index leaves out the defects' absorption, below the Tauc gap or under 0.25 eV in r²SCAN. From that cut up to the foot of the range of Tauc's fit, or to 0.2 eV above the cut if that is higher, ε₂ is capped by a curve of Tauc's form, (1 − cut/E)², which is scaled to meet the spectrum there, so that ε₂ falls to zero with no step. That shape is a choice. The index's standard error holds the cut and the cap still. A nearly gapless cell's index can be a fifth from the others'. The gap between a cell's HSE06 levels is left out where its gap at Γ in r²SCAN+rVV10 is under 0.25 eV, as such a cell may have a lower state with spin. In plain r²SCAN the mean gap of the cells whose HSE06 gaps are given is 0.70 eV at Γ, but 0.49 eV on the spectrum's mesh, so a gap at Γ can overstate a cell's band gap.", "check_against_measurements": {"summary": "Against measurements on chalcogenide films and glasses, this method's mean error, and its root-mean-square error in a change, were: density 3% low and 4% (32 cases, and 1 with no value); Young's modulus 14% low and 20% (32 cases); index 7% high and 11% (18 cases); dielectric constant κ 4% high and 24% (8 cases, and 2 with no value); Tauc gap 22% low and 29% (27 cases). Over amorphous materials of all sorts, they were 1% high and 2% for 50 bond lengths, and 1% high and 13% for 53 coordination numbers. Between like materials the Tauc gap did no better than predicting no change. There were too few cases to judge dielectric constant κ. No formation energy or thermal conductivity was compared. The check didn't have the cap on the spectrum, or our DFT code's relaxation, spectra and levels, so the errors with those are untested.", "properties": {"density": {"bar": "met", "least_change_taken_as_resolved": "10%"}, "Young's modulus": {"bar": "missed, with an error in a change of 20%, against a bar of 13% and 44% for predicting no change", "least_change_taken_as_resolved": "22%"}, "refractive index": {"bar": "missed, with an error in a change of 11%, against a bar of 3.5% and 22% for predicting no change", "least_change_taken_as_resolved": "13%"}, "mean bond length": {"bar": "missed, with an error in a change of 2.7% among films, against a bar of 2% and 22% for predicting no change", "least_change_taken_as_resolved": "4%"}, "mean coordination number": {"bar": "missed, with an error in a change of 13% (15% among films), against a bar of 10% and 69% for predicting no change", "least_change_taken_as_resolved": "17%"}}, "failed": {"Tauc gap, between like materials": "an error in a change of 29%, against a bar of 9% and 24% for predicting no change"}}, "density_g_per_cm3": {"mean": 5.362, "standard_error": 0.025, "cells": 6}, "youngs_modulus_gpa": null, "refractive_index": {"mean": 3.904, "standard_error": 0.043, "cells": 6}, "tauc_gap_ev": {"mean": 0.71, "standard_error": 0.036, "cells": 6}, "mean_coordination": {"mean": 3.103, "standard_error": 0.024, "cells": 6}, "mean_bond_length_angstrom": {"mean": 2.637, "standard_error": 0.008, "cells": 6}, "formation_energy_ev_per_atom": {"mean": -0.196, "standard_error": 0.002, "cells": 6}, "reuss_lower_bound_on_youngs_modulus_gpa": null, "neighbours": {"Ge": {"Ge": {"number": 0.579, "median_distance_angstrom": 2.525}, "In": {"number": 0.053, "median_distance_angstrom": 2.758}, "Sb": {"number": 0.781, "median_distance_angstrom": 2.689}, "Se": {"number": 2.333, "median_distance_angstrom": 2.443}}, "In": {"Ge": {"number": 0.091, "median_distance_angstrom": 2.758}, "In": {"number": 0.03, "median_distance_angstrom": 2.92}, "Sb": {"number": 0.212, "median_distance_angstrom": 2.897}, "Se": {"number": 3.848, "median_distance_angstrom": 2.691}}, "Sb": {"Ge": {"number": 0.593, "median_distance_angstrom": 2.689}, "In": {"number": 0.093, "median_distance_angstrom": 2.897}, "Sb": {"number": 1.427, "median_distance_angstrom": 2.91}, "Se": {"number": 1.073, "median_distance_angstrom": 2.659}}, "Se": {"Ge": {"number": 0.985, "median_distance_angstrom": 2.443}, "In": {"number": 0.941, "median_distance_angstrom": 2.691}, "Sb": {"number": 0.596, "median_distance_angstrom": 2.659}}}, "spectrum": {"note": "Near and below the gap it includes the defect states that so fast a quench leaves. There one cell's transition can dominate, and so coarse a mesh can exaggerate it.", "photon_energy_ev": [0.2, 0.7, 1.2, 1.7, 2.2, 2.7, 3.2, 3.7], "epsilon_2": [0.0, 1.207, 4.561, 8.291, 10.495, 12.423, 13.289, 13.282]}, "each_cells_hse06_gap_between_levels_at_gamma_ev": [0.977, 1.0, 0.72, null, 1.038, 0.96], "hse06_shift_of_the_spectrum_ev": 0.29, "each_cells_refractive_index": [3.818, 3.836, 3.975, 4.021, 3.996, 3.774], "notes_on_the_results": {"why_null": "Values of youngs_modulus_gpa and reuss_lower_bound_on_youngs_modulus_gpa that aren't known to be sound are left out.", "remarks": ["Cell 2 gave no response to a field. The electrons didn't reach self-consistency.", "Cell 3 gave no response to a field. As VASP had left it, its ε∞ was very uneven or far too large, as a level in the gap can make it, and is left out.", "Cell 4 gave no response to a field. As VASP had left it, its gap in r²SCAN is under 0.25 eV, which is too narrow for a finite field.", "HSE06's highest filled and lowest empty levels at Γ may be a defect's.", "HSE06's shift is how much further apart it puts the six levels on each side of the gap, on average, than r²SCAN does.", "Tauc's line is fitted to the cells' mean r²SCAN spectrum of independent electrons, raised by HSE06's shift, where α is 100,000 to 400,000 cm⁻¹.", "The cells that have a spectrum have a mean density of 5.362 g/cm³.", "These cells' mean spectrum absorbs at the index's wavelength (α is about 20,000 cm⁻¹, before any cap), so that figure is the real part.", "The index depends on the place and the shape of its cut. With a linear ramp from 0.2 eV below the cut to 0.2 eV above it, in place of the cap, it would be 3.958."]}, "run_times": ["melt and quench on a learned NEP in LAMMPS, and an anneal on PET-MAD-S 1.6, 6 runs (100 atoms): 1,793 to 2,315 s each on 4 vCPUs (AMD EPYC).", "r²SCAN+rVV10 relaxation in our DFT code, 6 runs (100 atoms): 112 to 226 s each on 8 vCPUs (AMD EPYC, Intel Xeon).", "r²SCAN optical spectrum and HSE06 levels in our DFT code, 6 runs (100 atoms): 126 to 607 s each on 16 vCPUs (AMD EPYC, Intel Xeon)."]}